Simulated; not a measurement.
{"formula": "Sr11AlSb9", "space_group": "Iba2", "property": "electric field gradients and quadrupole couplings", "method": {"name": "r²SCAN+rVV10", "program": "dft", "known_error": "In our tests on 74 crystals, 83 quadrupole couplings of various elements lay typically 10% from the measured ones, and within 25% four times in five, though small ones can be far off."}, "notes": ["The gradients are for atoms at rest. Vzz is the tensor's principal value of largest size. A coupling is the size of eQVzz/h, for the isotope's tabulated quadrupole moment Q (Stone, IAEA, INDC(NDS)-0833, 2021). A site's number counts its element's sites in the structure's order.", "Spin–orbit coupling is left out, which can move the gradients at and beside Sb. In our tests it moved some heavy elements' by next to nothing, and Bi's in Bi₂Se₃ by over half.", "The remaining notes are on the crystal's structure and ground state.", "The gap in r²SCAN+rVV10 is typically 20 to 30% too narrow, by our tests.", "With spin–orbit coupling a gap in r²SCAN+rVV10 is usually too narrow, so it needn't be nearer the real one than the gap without."], "caution": "Some of these results are doubtful; see the notes after them.", "values": {"sites": {"Sr1": {"Vzz_1e21_V_per_m2": -8.91, "asymmetry": 0.27, "isotope": "87Sr", "quadrupole_coupling_size_MHz": 65.7, "highest_NQR_line_MHz": 10.9}, "Sr2": {"Vzz_1e21_V_per_m2": 4.83, "asymmetry": 0.93, "isotope": "87Sr", "quadrupole_coupling_size_MHz": 35.6, "highest_NQR_line_MHz": 5.49}, "Sr3": {"Vzz_1e21_V_per_m2": -6.26, "asymmetry": 0.4, "isotope": "87Sr", "quadrupole_coupling_size_MHz": 46.2, "highest_NQR_line_MHz": 7.6}, "Sr4": {"Vzz_1e21_V_per_m2": -7.41, "asymmetry": 0.1, "isotope": "87Sr", "quadrupole_coupling_size_MHz": 54.6, "highest_NQR_line_MHz": 9.1}, "Sr5": {"Vzz_1e21_V_per_m2": -6.81, "asymmetry": 0.68, "isotope": "87Sr", "quadrupole_coupling_size_MHz": 50.2, "highest_NQR_line_MHz": 8.05}, "Sr6": {"Vzz_1e21_V_per_m2": -5.3, "asymmetry": 0.71, "isotope": "87Sr", "quadrupole_coupling_size_MHz": 39.1, "highest_NQR_line_MHz": 6.23}, "Al": {"Vzz_1e21_V_per_m2": -0.86, "asymmetry": 1.0, "isotope": "27Al", "quadrupole_coupling_size_MHz": 3.06, "highest_NQR_line_MHz": 0.811}, "Sb1": {"Vzz_1e21_V_per_m2": 10.3, "asymmetry": 0.03, "Vzz_axis": "at 80° to its shortest bond (to Sr)", "isotope": "121Sb", "quadrupole_coupling_size_MHz": 136, "highest_NQR_line_MHz": 40.7}, "Sb2": {"Vzz_1e21_V_per_m2": 34.7, "asymmetry": 0.58, "Vzz_axis": "towards a neighbouring Sb", "isotope": "121Sb", "quadrupole_coupling_size_MHz": 456, "highest_NQR_line_MHz": 129}, "Sb3": {"Vzz_1e21_V_per_m2": 13.6, "asymmetry": 0.51, "Vzz_axis": "towards a neighbouring Al", "isotope": "121Sb", "quadrupole_coupling_size_MHz": 178, "highest_NQR_line_MHz": 51.1}, "Sb4": {"Vzz_1e21_V_per_m2": 22.3, "asymmetry": 0.32, "Vzz_axis": "towards a neighbouring Al", "isotope": "121Sb", "quadrupole_coupling_size_MHz": 293, "highest_NQR_line_MHz": 86.1}, "Sb5": {"Vzz_1e21_V_per_m2": 9.22, "asymmetry": 0.68, "Vzz_axis": "at 84° to its shortest bond (to Sr)", "isotope": "121Sb", "quadrupole_coupling_size_MHz": 121, "highest_NQR_line_MHz": 33.8}}}, "structure": {"cell": {"a": 12.377, "b": 13.069, "c": 17.568}, "sites": [["Sr", "4a", 0, 0, 0], ["Sr", "8c", 0.0731, 0.2761, 0.0221], ["Sr", "8c", 0.094, 0.2732, 0.3397], ["Sr", "8c", 0.1577, 0.1734, 0.6806], ["Sr", "8c", 0.185, 0.4414, 0.8112], ["Sr", "8c", 0.1838, 0.4471, 0.5542], ["Al", "4a", 0, 0, 0.283], ["Sb", "4b", 0, 0.5, 0.4305], ["Sb", "8c", 0.0337, 0.3952, 0.1838], ["Sb", "8c", 0.1249, 0.1115, 0.1807], ["Sb", "8c", 0.138, 0.1313, 0.8655], ["Sb", "8c", 0.1775, 0.1788, 0.4993]], "relaxed_in": "r²SCAN+rVV10", "starting_structure": "a guess, made by putting other elements into another crystal's structure, and relaxing or resizing it with learned potentials"}, "ground_state": {"method": "r²SCAN+rVV10", "program": "dft", "energy_above_hull_meV_per_atom": 0, "magnetic_order": "none"}, "notes_on_the_results": {"notes": ["By Löwdin's projections, Sb2's p orbital along the axis of Vzz holds 0.97 electrons, and the two across it 1.39 each on average; Sb3's p orbital along the axis of Vzz holds 1.16 electrons, and the two across it 1.37 each on average; Sb4's p orbital along the axis of Vzz holds 1.10 electrons, and the two across it 1.38 each on average. These counts move charge from anions to cations, so they compare only between sites with like neighbours, and to about 0.03 electron. In our tests such counts followed large changes of a gradient, but not always those of about 10%.", "Where the asymmetry is near 1, Vzz's sign and axis say little.", "The remaining notes are on the crystal's structure and ground state.", "The ground state's band edges weren't searched for again with spin–orbit coupling, so its gap with that may be too wide."]}, "run_times": {"this_property": ["r²SCAN+rVV10 single point with electric field gradients (42 atoms, 3×3×3 k-mesh): 61 s on 16 vCPUs (Intel Xeon).", "r²SCAN+rVV10 single point (42 atoms, 3×3×3 k-mesh): 2.0 min on 16 vCPUs (Intel Xeon).", "Together these used 48 vCPU-minutes."]}}